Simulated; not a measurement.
{"formula": "Mg2Au3Zn", "space_group": "P4/mmm", "property": "surface energy and work function", "of": {"face": "(1 0 0)", "terminations": ["Mg2Zn, with 3 Au at 1.62 Å beneath it as cut", "3 Au, with Mg2Zn at 1.62 Å beneath it as cut"]}, "method": {"name": "r²SCAN on a slab", "program": "dft", "known_error": "In our r²SCAN tests, work functions were 0.2 eV too low on average and up to 0.7 (37 faces of 16 crystals), and five elements' mean surface energies within 21% of measurement; compounds' are untested."}, "notes": ["The surface stress is rough: in our test on one face of a metal, it went from 0.8 to 1.9 N/m with the mesh and the thickness.", "The cut breaks 25.6 Mg–Au (2.82 to 2.83 Å), 12.8 Au–Zn (2.74 Å), 9.6 Au–Au (3.23 Å) and 6.4 Mg–Mg (3.23 Å) bonds per nm², for the two new faces together.", "The slab's two sides differ, so its energy and stress are their means, and any pair of numbers is in the order of the terminations.", "The slab is bare and stoichiometric. A learned potential (PET-OMat) chose its cut and starting positions, from which r²SCAN relaxed it, with its middle held. A reconstruction may have been missed, and no other thickness was tried.", "The values leave out spin–orbit coupling."], "structure": {"cell": {"a": 3.234, "c": 9.658}, "sites": [["Mg", "2g", 0, 0, 0.1722], ["Au", "1c", 0.5, 0.5, 0], ["Au", "2h", 0.5, 0.5, 0.3436], ["Zn", "1b", 0, 0, 0.5]], "relaxed_in": "r²SCAN", "starting_structure": "a calculated one from the Alexandria database", "slab": {"atoms": 30, "thickness_A": 16.2, "surface_cell": {"a": 3.23, "b": 9.66, "gamma": 90.0}}}, "values": {"mean_surface_energy_J_per_m2": 1.24, "work_function_eV": [3.35, 4.76], "mean_tensile_surface_stress_averaged_over_directions_N_per_m": 0.9, "outer_atoms_move_out_from_slab_middle_A": [{"Mg": -0.07, "Zn": -0.24}, {"Au": -0.11}]}, "ground_state": {"method": "r²SCAN", "program": "dft", "energy_above_hull_meV_per_atom": 3, "magnetic_order": "none"}, "notes_on_the_results": {"notes": ["Another cut of this face gives 1.21 J/m².", "Another cut of this face gives 1.22 J/m²."]}, "run_times": {"this_property": ["The learned potential PET-OMat, first guess at the structure, which DFT may not use (6 atoms): 8 s on 4 vCPUs (AMD EPYC).", "The learned potential PET-OMat, screening and relaxations of candidate slabs, 3 runs (at most 112 atoms): from 25 s (1 face) to 4.5 min (14 faces) on 16 vCPUs (AMD EPYC), summing to 5.8 min.", "r²SCAN relaxation in a fixed cell, 6 runs (cell with vacuum): from 10 s (24 atoms, 64 k-points, 4 steps) to 1.7 min (60 atoms, 24 k-points, 6 steps) on 16 vCPUs, summing to 6.2 min.", "r²SCAN single point, 7 runs: from 21 s (12 atoms, 1,008 k-points) to 3.0 min (60 atoms, 54 k-points, cell with vacuum) on 16 vCPUs (Intel Xeon), summing to 8.7 min.", "r²SCAN single point, 4 runs: from 27 s (6 atoms, 2,023 k-points) to 85 s (6 atoms, 2,088 k-points) on 4 vCPUs (Intel Xeon), summing to 3.7 min.", "Together these used 5.8 vCPU-hours.", "These runs were for 6 cuts of its faces together."]}}